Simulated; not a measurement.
{"film": "amorphous Ga–Zn oxide (Ga:Zn = 1:5)", "defect": "an oxygen vacancy", "method": "Plane-wave PAW DFT in VASP 6.6.1, with the potentials In_d, Ga_d_GW, Zn, O and H, at 450 eV, in a periodic amorphous cell of about 72 metal atoms, made self-consistent at the one k-point (¼, ¼, ¼). Each run begins with a rough one in PBEsol, which in a charged cell gives a BRMIX warning, as it starts from neutral atoms. Every run is a single point at a structure that r²SCAN relaxed in our DFT code, in a cell that a learned potential had quenched. A defect's structure is a minimum from a search about one site. It needn't be the lowest there, nor its charge the stable one. The cell has one defect for about 100 O, and a uniform background cancels any charge. Its O are matched to the perfect film's by the least movement, which also names any vacant site, and a distance from the defect is from the nearest of that site and its H. r²SCAN and LAK are meta-GGAs, and HSE06 is a screened hybrid. A quadrupole coupling, as NMR sees it, is C_Q = eQV_zz/h, where V_zz is the largest principal value in size of the electric field gradient at the nucleus, with the atoms at rest and no spin. η is that tensor's asymmetry, from 0 to 1, and near 1 the sign of C_Q means little. Q is 2.85783 for ²H, −25.58 for ¹⁷O, 772 for ¹¹⁵In, 107 for ⁷¹Ga and 122 for ⁶⁷Zn, in mb (Pyykkö, Mol. Phys. 116, 1328, 2018), the last good to 8%. The cores are frozen, so their polarisation is left out. The atoms described are any H, any hydroxyl's O, the nearest metal to any H on metal and, where electrons are trapped, the nearby metal or pair of metals whose spheres gain most s electrons in r²SCAN. Beside an H, those must also match the metals that hold the electrons in our DFT code. If that leaves no O or no metal, the most changed one is added, which is that within 4 Å whose 1s level the defect moves most, up or down. In, Ga and Zn count as bonded to O within 2.65, 2.35 and 2.5 Å, and to H within 2.45, 2.2 and 2.25, and H to O within 1.3.", "film's_making": "The film is modelled by 7 cubic, periodic and stoichiometric cells of 150 atoms, with no surface and no hydrogen of their own. A learned potential cooled each from a melt, at 30 K/ps from 1,900 to 700 K, at no pressure. Most compositions were cooled more slowly, but those like this one then tend to crystallise. 1 more of this film's cells was dropped for beginning to crystallise. r²SCAN relaxed the cells to zero pressure, though a cube keeps a shear stress of about 1 GPa, and aged them: it put a vacancy (neutral, and +2) or a proton at each O, or a hydride beside each metal atom, relaxed, undid that and relaxed again, and kept any form that was over 0.04 eV lower with no O–O or metal–metal bond. A wider search can still find lower ones. A sputtered or ALD film isn't made so, and its structure may differ.", "known_errors": "Against PySCF's r²SCAN with all electrons in 11 small molecules, the gradients at In, Ga and Zn were on average 10 to 12% too small with the usual potentials, and 2 to 4% with semicore ones, which free the next s and p shells. With either they were about 4% too small at O, and 3% too large at H. In four cells of amorphous InGaZnO₄, semicore potentials raised In's by 10%, Ga's by 9% and Zn's by 4%. No value here is corrected for that. In five defects' cells with the usual potentials, a cutoff of 600 eV or four k-points moved an element's in r²SCAN by under 1% on average. No larger cell was tried, and no second code has repeated a film.", "lab_check": "Against seven measured couplings of Zn, Ga and O in crystalline oxides and hydroxides, r²SCAN's median miss was 20%, which misses our bar of 15%, LAK's 20% and HSE06's 18%. r²SCAN's were 20 to 26% too small at three Ga, 43% at the one Zn, and up to 17% too large at three O. With semicore potentials, which we tried afterwards, its median miss was 18%. We found none at In or H, or in a film.", "series": "Quadrupole couplings: oxygen vacancies in amorphous Ga–Zn oxide (Ga:Zn = 1:5)", "cell": {"name": "cell 3, site 119", "atoms_with_no_defect": "Ga12 Zn60 O78", "side_Å": 12.41, "film's_density_g/cm³": 5.27}, "charge": "0", "metals_about_the_vacant_site_in_the_perfect_film": "GaZn2", "atoms_within_4_Å_of_the_defect_or_described_below,_by_their_numbers_in_this_cell,_xyz_in_Å": "the vacant site: 0.00 0.00 0.00; Ga 6: -1.36 0.20 0.53; Zn 17: 0.24 -0.98 -1.15; Zn 65: 1.00 1.97 0.18; O 135: -1.24 0.09 2.45; O 133: -2.01 1.99 0.41; O 93: 1.55 -0.16 -2.56; O 122: 0.40 2.64 -1.42; O 94: 1.54 1.79 1.88; O 134: -1.33 -1.73 -2.24; O 146: 1.64 -2.49 -1.03; O 81: -3.08 -0.81 0.26; Zn 51: 0.73 0.57 3.09; Zn 40: -1.53 3.01 -1.19; Zn 53: 2.08 1.72 -2.40; O 78: 3.41 1.48 -0.26; Zn 23: -1.54 -1.77 3.00; Zn 57: -3.18 -1.39 -1.70", "about_this_form": ["Zn 65 gains under 0.2 e of Bader charge in our DFT code's r²SCAN, or a tenth of the two trapped electrons, so it isn't counted as sharing them."], "nuclei": [{"nucleus": "¹⁷O of atom 94", "is": "the most changed O within 4 Å", "neighbours_(and_how_many_O_each_metal_has)": "Zn at 1.79 Å (3 O), Zn at 1.91 Å (4 O), Zn at 1.91 Å (4 O)", "from_the_defect_Å": 3.02, "in_the_perfect_film": "Zn at 1.87 Å (4 O), Zn at 1.89 Å (4 O), Zn at 1.90 Å (4 O)", "moved_from_there_Å": 0.13, "in_the_perfect_film_in_r²SCAN": {"C_Q_MHz": 2.65, "η": 0.37}, "C_Q_MHz": {"r²SCAN": 3.62, "LAK": 3.32, "HSE06": 3.76}, "η": {"r²SCAN": 0.82, "LAK": 0.89, "HSE06": 0.79}}, {"nucleus": "⁷¹Ga of atom 6", "is": "a metal with a share of the trapped electrons", "neighbours": "O at 1.91, 1.93 and 2.00 Å; nearest metal Zn at 2.60 Å", "from_the_defect_Å": 1.48, "in_the_perfect_film": "O at 1.80, 1.85, 1.87 and 1.92 Å; nearest metal Zn at 3.04 Å", "moved_from_there_Å": 0.37, "s_electrons_gained_in_r²SCAN": 0.11, "in_the_perfect_film_in_r²SCAN": {"C_Q_MHz": 12.5, "η": 0.89}, "C_Q_MHz": {"r²SCAN": -20.9, "LAK": -21.9, "HSE06": -22.3}, "η": {"r²SCAN": 0.56, "LAK": 0.53, "HSE06": 0.55}}, {"nucleus": "⁶⁷Zn of atom 65", "is": "a metal that gains s electrons but holds little of the trapped ones", "neighbours": "O at 1.79, 1.83 and 2.50 Å; nearest metal Zn at 2.81 Å", "from_the_defect_Å": 2.21, "in_the_perfect_film": "O at 1.87, 1.92, 1.98 and 2.34 Å; nearest metal Zn at 2.75 Å", "moved_from_there_Å": 0.31, "s_electrons_gained_in_r²SCAN": 0.08, "in_the_perfect_film_in_r²SCAN": {"C_Q_MHz": 37.7, "η": 0.78}, "C_Q_MHz": {"r²SCAN": -56.9, "LAK": -56.6, "HSE06": -60.8}, "η": {"r²SCAN": 0.03, "LAK": 0.02, "HSE06": 0.02}}], "other_atoms_within_4_Å": {"columns": "the atom (and its neighbours), its distance from the defect in Å, C_Q in MHz in the perfect film in r²SCAN, the same here in r²SCAN, LAK and HSE06, and η here in r²SCAN", "rows": ["Zn 17 (3 O, was 4 O) 1.53 -16.3 -12.9 -13.6 -14.1 0.58", "O 135 (GaZn3) 2.75 2.85 2.27 2.17 2.35 0.38", "O 133 (GaZn2) 2.86 4.90 4.48 4.13 4.64 0.28", "O 93 (Zn4) 3.00 -1.74 -0.90 -0.87 -0.91 0.91", "O 122 (Zn4) 3.02 3.62 3.85 3.59 3.99 0.70", "O 134 (GaZn3) 3.13 2.01 1.61 1.65 1.62 0.75", "O 146 (Zn4) 3.15 2.15 2.70 2.64 2.74 0.26", "O 81 (Ga2Zn2) 3.19 2.18 -1.93 -1.87 -1.99 0.64", "Zn 51 (4 O) 3.23 27.7 -24.0 -24.2 -25.2 0.81", "Zn 40 (4 O) 3.57 21.3 18.8 19.3 19.4 0.25", "Zn 53 (4 O) 3.61 -22.4 -26.7 -27.1 -27.8 0.67", "O 78 (Zn4) 3.72 1.99 1.63 1.73 1.63 0.55", "Zn 23 (4 O) 3.81 27.3 27.7 28.3 28.4 0.50", "Zn 57 (4 O) 3.86 -21.6 -20.8 -21.1 -21.8 0.64"]}, "run_times": ["r²SCAN ground state, with core levels and field gradients, in VASP, 2 runs (149 to 150 atoms): 329 to 421 s each on 16 vCPUs (AMD EPYC).", "LAK ground state, with core levels and field gradients, in VASP (149 atoms): 362 s on 16 vCPUs (AMD EPYC).", "HSE06 ground state, with core levels and field gradients, in VASP (149 atoms): 2,680 s on 16 vCPUs (AMD EPYC)."]}